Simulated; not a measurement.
{"formula": "KNaVO3", "space_group": "C2/c", "property": "band gap", "method": {"name": "HSE06, without phonons or spin–orbit coupling", "program": "dft", "known_error": "In our tests on seven magnetic oxides of Ti or V, HSE06's gap was 0.9 to 2.2 eV wider than the measured one."}, "notes": ["The least direct gap is taken within one spin.", "HSE06's band edges were sought on its k-mesh, at points where the ground state's bands lie at or near their edges, and where its own levels pointed to a narrower gap. So a place that symmetry doesn't fix is usually taken from those bands, and is only rough.", "Excitations within a partly filled d shell can absorb light far below this gap.", "Coordinates of k are in the reciprocal axes of the conventional cell.", "The remaining notes are on the crystal's structure and ground state.", "r²SCAN+U can choose the wrong magnetic order, or give one to a crystal that really has none.", "A U can give moments to a compound with one d electron that really has none, as it does the metal SrVO₃, and VO₂, whose ions really pair."], "caution": "The crystal's structure or ground state is in some doubt; see the notes after the results.", "structure": {"cell": {"a": 5.727, "b": 10.829, "c": 5.412, "beta": 99.27}, "sites": [["K", "4e", 0, 0.239, 0.25], ["Na", "4e", 0, 0.9265, 0.25], ["V", "4e", 0, 0.556, 0.25], ["O", "4e", 0, 0.7136, 0.25], ["O", "8f", 0.2096, 0.4692, 0.4908]], "relaxed_in": "r²SCAN+U (U = 1 eV on V)", "starting_structure": "a calculated one from the Alexandria database"}, "values": {"band_gap_eV": 3.23, "gap_type": "indirect", "valence_top_at": "near k = (0.42, 0, 0.39)", "conduction_bottom_at": "near k = (0.65, 0, −0.21)", "least_direct_gap_eV": 3.26, "least_direct_gap_at": "near k = (0.59, 0.03, −0.29)", "sizes_of_the_largest_moments_within_atomic_spheres_μB": {"V": 0.73}}, "ground_state": {"method": "r²SCAN+U", "program": "dft", "energy_above_hull_meV_per_atom": 20, "band_gap_eV": 1.65, "magnetic_order": "ferromagnetic", "kind_of_order_is_decided_in_this_method": false}, "notes_on_the_results": {"notes": ["Both edges belong to the majority spin.", "The remaining notes are on the crystal's structure and ground state.", "The magnetic order is undecided, since the lowest states are too close to rank with confidence.", "The gap depends on the order: in r²SCAN+U and on the same k-points, another state, with opposed spins and no net moment, has a gap that is 0.10 eV wider."]}, "run_times": {"this_property": ["HSE06 single point with band energies (12 atoms, 45 k-points, bands at 10 k-points, spin-polarised): 28 s on 16 vCPUs (Intel Xeon)."]}}